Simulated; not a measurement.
{"formula": "Y2Ni2In", "space_group": "P4/mbm", "property": "Bader charges", "method": {"name": "r²SCAN, with Bader's analysis of the density", "program": "our DFT code", "known_error": "In our tests on over 100 crystals, our DFT code's and VASP's mean charges of an element differed by 0.01 e in the median, and by about 0.3 e at most, in perchlorates, where our DFT code's match a calculation with all the electrons."}, "notes": ["A Bader charge is not an oxidation state: in a salt it's usually smaller, and in an alloy it also counts how the atoms share the space.", "Our own script averages the atoms' charges, and gives any maximum of the density on a bond between two like atoms of a non-metal or metalloid to those atoms.", "Electrons between the atoms, as in an electride, count as an atom's unless the density has a maximum there.", "The remaining notes are on the crystal's structure and ground state.", "A real form can lie above another if it is made at high pressure or temperature. DFT can also misrank two forms, as r²SCAN puts rutile above anatase, and hcp Co above bcc."], "values": {"mean_charges_e": {"Y": 1.56, "Ni": -1.18, "In": -0.77}, "mean_basin_volumes_Å3": {"Y": 15.7, "Ni": 20.3, "In": 27.6}}, "structure": {"cell": {"a": 7.374, "c": 3.656}, "sites": [["Y", "4g", 0.1776, 0.6776, 0], ["Ni", "4h", 0.3833, 0.8833, 0.5], ["In", "2b", 0, 0, 0.5]], "relaxed_in": "r²SCAN", "starting_structure": "a calculated one from the Materials Project"}, "ground_state": {"method": "r²SCAN", "program": "our DFT code", "energy_above_hull_meV_per_atom": 34, "magnetic_order": "none"}, "notes_on_the_results": {"notes": ["The remaining notes are on the crystal's structure and ground state.", "The crystal lies 34 meV per atom above another structure of this formula, one from the Materials Project in space group Cmmm."]}, "run_times": {"this_property": ["Our DFT code, r²SCAN single point with Bader charges (10 atoms, 448 k-points): 27 s on 4 vCPUs (AMD EPYC)."]}}